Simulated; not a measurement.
{"material": "Cmc2₁ Si₂N₂O(010) on phosphorene, which rearranged", "what": "A dielectric film's permittivity, and the inverse capacitance of its ideal interface, calculated in r²SCAN+rVV10", "check_against_measurements": "The interface capacitance from this method failed its check against measurements, so it is only an ideal, abrupt interface's and shouldn't be taken for a real device's. On six measured capacitors it did worse than guessing, being about 60 m²/F too low for two of amorphous Al₂O₃, for which sapphire stood in, and from 7 too low to 9 too high for the others. The permittivities were far better than guessing, but also missed the bars that were set beforehand: the static one through a few crystals with soft modes, and the electronic one narrowly.", "cell": {"method": "Both lattices are from r²SCAN+rVV10 in VASP, and the channel is strained to fit the film. This is the pair's smallest fit, whose faces needn't be those that would grow. The learned potential PET-MAD, with D3's dispersion, relaxed 32 placings and chose the endings and how the two lie, on a thicker channel that was then cut to one layer. r²SCAN+rVV10 in our DFT code then relaxed the stack to 0.01 eV/Å, within any symmetry that it nearly had, and with the channel's furthest plane of atoms held where that potential left it. The DFT runs have no spin. It wasn't searched for unstable modes, and nothing tests whether the two would react.", "film": {"bulk_lattice_lengths_A": [8.874, 5.489, 4.849], "atoms": 160, "thickness_between_outer_atoms_A": 20.7, "plane_at_the_interface_before_relaxing": "2 O and 4 Si and 4 N"}, "channel": {"bulk_lattice_lengths_A": [3.287, 10.659, 4.484], "atoms": 24, "thickness_between_outer_atoms_A": 2.8, "plane_at_the_interface_before_relaxing": "12 P", "strain_in_the_plane": "−1.0% and −1.7%"}, "shortest_distance_across": "1.74 Å, from the channel's P to the film's N"}, "warnings": ["The film meets the channel with a bare cut of its crystal, whose atoms lack neighbours. A real, passivated face may lie further off, and each Å of vacuum adds 11.3 m²/F.", "Some of these results are doubtful; see the notes after them."], "definitions": "The permittivity is along the film's normal. For a film of thickness t, 1/C per area is t/(ε ε₀) plus this one interface's inverse capacitance, and a capacitor's other interface adds its own. t counts from where the film would begin if all its atoms had the density of its middle, and each Å by which that plane is moved into the film adds 11.29/ε m²/F. A negative value only means that the film acts thinner than t. The added oxide thickness is the same quantity in Å of SiO₂. The channel's quantum capacitance is left out, and is a further term in series, which can be far larger. Here t counts from 1.11 Å above the channel's highest atom. Our DFT code's own output counts t from the input's dielectric_boundary, midway between the two sides, so it prints another value.", "with_relaxed_ions": {"method": "r²SCAN+rVV10, on 3×3 k-points with 0.026 eV of Fermi–Dirac smearing. A charged sheet over the film draws in 3×10¹² electrons per cm², and the values come from a straight line through the potential's change in the film. The ions relax in its field, at 0 K, with the film free along its normal and in shear but clamped in its plane. Constant forces cancel those that the first relaxation left.", "program": "Our DFT code (PAW, 500 eV)", "known_error": "The permittivity was a median of 4% from measurements at room temperature, on 39 crystals, but four of the five measured above 30 came out 18 to 110% too high. The inverse capacitance failed its check, and in trials on about 40 stacks a thicker film, a tighter relaxation or an electrode's finer k-mesh moved it by up to 0.8 m²/F, but for one that then fell into another structure.", "errors_from_the_lines_bend_and_any_leak_alone": {"permittivity": 0.02, "inverse_capacitance_m2_per_F": 0.06}, "static_permittivity": 6.14, "inverse_interface_capacitance_m2_per_F": -1.5, "added_oxide_thickness_A": -0.5}, "with_frozen_ions": {"method": "r²SCAN+rVV10, on 3×3 k-points with 0.026 eV of Fermi–Dirac smearing. A charged sheet over the film draws in 3×10¹² electrons per cm², and the values come from a straight line through the potential's change in the film. The ions are frozen.", "program": "Our DFT code (PAW, 500 eV)", "known_error": "The permittivity was 5% too high on average, against 36 measured crystals. This inverse capacitance wasn't compared with measurements. A k-mesh twice as fine moved it by up to 0.3 m²/F on ten electrodes. VASP repeated it within 0.5 on five of the six stacks that had a value in both codes.", "errors_from_the_lines_bend_and_any_leak_alone": {"permittivity": 0.007, "inverse_capacitance_m2_per_F": 0.08}, "electronic_permittivity": 3.27, "inverse_interface_capacitance_m2_per_F": -0.8, "added_oxide_thickness_A": -0.3}, "bulk_crystal": {"method": "The dielectric response of the film's bulk crystal in r²SCAN+rVV10, along the film's normal, at 0 K and in a fixed cell", "program": "our DFT code", "known_error": "Against measurements, the electronic value was 5% too high on average (41 crystals). The static one was a median of 5% off (43), but up to 60% too high where a mode is soft, and over three times too high in rutile.", "pressure_at_this_lattice_GPa": -0.4, "static_permittivity": 6.12, "electronic_permittivity": 3.27}, "structure": {"about": "As relaxed above. The first 160 atoms are the film's.", "cell_in_the_plane_A": [[0.0, 8.874], [-9.698, 0.0]], "symbols": "N N Si Si O O Si Si N N N N Si Si O O Si Si N N N N Si Si O O Si Si N N N N Si Si O O Si Si N N N N Si Si O O Si Si N N N N Si Si O O Si Si N N N N Si Si O O Si Si N N N N Si Si O O Si Si N N N N Si Si O O Si Si N N N N Si Si O O Si Si N N N N Si Si O O Si Si N N N N Si Si O O Si Si N N N N Si Si O O Si Si N N N N Si Si O O Si Si N N N N Si Si O O Si Si N N N N Si Si O O Si Si N N P P P P P P P P P P P P P P P P P P P P P P P P", "positions_A": "-1.69 1.93 31.16; -1.69 7.01 31.16; -0.20 1.50 30.79; -0.20 7.45 30.79; -4.45 8.91 31.16; -2.34 4.47 30.25; -2.41 2.87 29.97; -2.41 6.07 29.97; -4.08 2.41 29.75; -4.08 6.54 29.75; -1.68 6.37 28.39; -1.68 2.57 28.39; 0.00 6.04 28.26; 0.00 2.90 28.26; -4.53 4.47 28.01; -2.17 8.91 27.54; -2.42 7.33 27.17; -2.42 1.61 27.18; -4.10 6.97 27.02; -4.10 1.97 27.02; -1.68 1.95 25.65; -1.67 7.00 25.65; 0.00 1.60 25.51; 0.00 7.34 25.50; -4.57 0.04 25.17; -2.16 4.47 24.78; -2.42 2.91 24.43; -2.42 6.04 24.43; -4.10 2.55 24.28; -4.10 6.39 24.28; -1.67 6.39 22.91; -1.68 2.55 22.91; 0.00 6.04 22.76; 0.00 2.91 22.77; -4.58 4.47 22.41; -2.16 0.03 22.04; -2.42 7.35 21.69; -2.43 1.60 21.69; -4.10 6.99 21.54; -4.10 1.95 21.54; -1.68 1.96 20.17; -1.67 6.99 20.17; 0.00 1.60 20.03; 0.01 7.35 20.02; -4.58 0.04 19.67; -2.15 4.48 19.29; -2.43 2.91 18.95; -2.42 6.04 18.94; -4.11 2.56 18.81; -4.09 6.39 18.80; -1.66 6.40 17.42; -1.69 2.55 17.43; 0.01 6.04 17.27; -0.01 2.91 17.29; -4.58 4.47 16.93; -2.13 0.04 16.53; -2.41 7.35 16.19; -2.44 1.60 16.20; -4.09 7.01 16.08; -4.12 1.93 16.09; -1.70 1.99 14.69; -1.65 6.99 14.67; -0.03 1.61 14.55; -9.68 7.36 14.53; -4.57 8.91 14.19; -2.06 4.49 13.71; -2.45 2.94 13.46; -2.38 6.06 13.42; -4.13 2.62 13.40; -4.06 6.34 13.40; -1.63 6.52 11.87; -1.72 2.53 11.92; -9.66 6.07 11.74; -0.04 2.90 11.79; -4.55 4.44 11.50; -2.06 0.09 10.79; -2.59 7.43 10.74; -2.63 1.62 10.79; -4.19 7.07 10.74; -4.25 1.80 10.74; -6.54 1.93 31.16; -6.54 7.01 31.16; -5.05 1.50 30.79; -5.05 7.45 30.79; -9.30 8.91 31.16; -7.19 4.47 30.25; -7.26 2.87 29.97; -7.26 6.07 29.97; -8.93 2.41 29.75; -8.93 6.54 29.75; -6.53 6.37 28.39; -6.53 2.57 28.39; -4.85 6.04 28.26; -4.85 2.90 28.26; -9.38 4.47 28.01; -7.02 8.91 27.54; -7.27 7.33 27.17; -7.27 1.61 27.18; -8.95 6.97 27.02; -8.95 1.97 27.02; -6.53 1.95 25.65; -6.52 7.00 25.65; -4.85 1.60 25.51; -4.85 7.34 25.50; -9.42 0.04 25.17; -7.01 4.47 24.78; -7.27 2.91 24.43; -7.27 6.04 24.43; -8.95 2.55 24.28; -8.95 6.40 24.28; -6.52 6.39 22.91; -6.53 2.55 22.91; -4.84 6.04 22.76; -4.85 2.91 22.77; -9.43 4.47 22.41; -7.01 0.03 22.04; -7.27 7.34 21.69; -7.28 1.60 21.69; -8.94 6.99 21.53; -8.95 1.95 21.54; -6.53 1.95 20.17; -6.52 6.99 20.17; -4.85 1.60 20.03; -4.84 7.35 20.02; -9.43 0.04 19.67; -7.01 4.47 19.30; -7.28 2.91 18.95; -7.27 6.04 18.94; -8.96 2.55 18.80; -8.94 6.40 18.79; -6.51 6.39 17.43; -6.54 2.55 17.43; -4.84 6.04 17.29; -4.86 2.91 17.29; -9.44 4.47 16.93; -7.03 0.03 16.57; -7.26 7.34 16.20; -7.29 1.59 16.21; -8.93 6.97 16.03; -8.96 1.96 16.06; -6.55 1.93 14.69; -6.51 6.98 14.69; -4.86 1.60 14.56; -4.82 7.34 14.56; -9.45 0.05 14.20; -7.09 4.45 13.89; -7.31 2.90 13.48; -7.27 6.01 13.49; -8.99 2.53 13.30; -8.92 6.46 13.26; -6.48 6.28 11.98; -6.57 2.57 11.95; -4.79 6.00 11.86; -4.88 2.87 11.83; -9.50 4.48 11.47; -7.06 8.83 11.32; -7.10 7.31 10.80; -7.32 1.49 10.83; -8.75 6.84 10.45; -8.95 2.01 10.56; -4.11 0.07 6.16; -2.42 7.56 6.27; -4.17 0.82 8.25; -2.34 2.06 8.41; -4.06 4.75 6.39; -2.49 3.23 6.42; -4.15 5.46 8.60; -2.40 6.80 8.43; -7.35 0.17 6.14; -5.81 7.57 6.34; -7.15 1.28 8.58; -5.49 2.62 8.25; -7.38 4.64 6.23; -5.66 3.26 6.12; -7.36 5.10 8.44; -5.96 6.79 8.58; -0.80 0.17 6.06; -8.86 7.61 6.00; -0.65 0.71 8.20; -9.00 2.45 8.78; -0.81 4.60 6.35; -8.93 3.14 6.20; -0.93 5.18 8.57; -8.97 6.64 8.74"}, "notes_on_the_results": {"warnings": ["The channel's bonds have changed by 0.16 Å rms since it was joined, so it may no longer have the named structure."]}, "run_times": ["structure search with the learned potential PET-MAD and D3 (208 atoms): 799 s on 16 vCPUs (AMD EPYC).", "r²SCAN+rVV10 relaxation of the stack in our DFT code (184 atoms): 230 s on 32 vCPUs (AMD EPYC).", "r²SCAN+rVV10 gating of the stack with frozen ions in our DFT code (184 atoms): 507 s on 16 vCPUs (AMD EPYC).", "r²SCAN+rVV10 gating of the stack with relaxed ions in our DFT code (184 atoms): 900 s on 32 vCPUs (AMD EPYC).", "r²SCAN+rVV10 dielectric response of the bulk crystal in our DFT code (10 atoms): 39 s on 16 vCPUs (AMD EPYC)."]}